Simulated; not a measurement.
{"guest": "Hf", "face": "IrSi(011)", "about": "Hf in place of Si, from the face inwards. That bears on whether it gathers at the face of a growing film of IrSi, or is buried in it. The face was cut from the crystal with a = 5.56, b = 3.29, c = 6.27 Å, with Si outermost.", "method": "Plane-wave PAW DFT in VASP 6.6.1, with its usual datasets at 450 eV. rev-vdW-DF2 made the structures, from the proposals of the learned potential PET-MAD. RPBE, BEEF-vdW and r²SCAN+rVV10 are single points on those, with all lengths scaled to each one's own lattice. The face is an ideal one, in a small cell with no other defect, and energies are electronic unless they say otherwise. The slab is Ir32Si32, 10.3 Å thick with its lowest 20 atoms held, in a cell of 0.79 nm² by 24.1 Å. Its k-mesh is 3×3 for structures and 4×4 shifted for energies, which are extrapolated from a Gaussian smearing of 0.2 eV, and have a dipole correction. The slab's runs have no spin, and each state was tested for a magnet from one start in rev-vdW-DF2. Against rev-vdW-DF2's, lengths are +0.6% in RPBE, +0.3% in BEEF-vdW, -0.5% in r²SCAN+rVV10. The guest is counted from solid Hf, and the atom that it replaces from solid Si, which needn't be in equilibrium with this compound.", "search": "One Si atom was replaced in each of 4 of its planes. At each site, PET-MAD relaxed 32 starts up to 1.5 Å off the site, and DFT the lowest one or two that stayed within 2.4 Å of it and left the other atoms on theirs. Any structure in which whole planes of the film had slid was set aside, even if lower, since these values are for the unfaulted film. The guest may be lower between the atoms, on top of the face, or where a neighbour has filled the site, none of which is sought here, and nor is any barrier.", "known_errors": ["Our check against measurements, mostly quoted ones, had only lone atoms in pure metals, with no halogen and only two on a lattice site. It added the interstitials' zero-point energies. For the deepest H's energy against the enthalpy of solution in the bulk, in 14 cases (H), rev-vdW-DF2 was off by a mean 0.11 eV (24% of their mean size), and by 21% in the changes between them, which met our mark. The first figure is 42% in RPBE, 52% in BEEF-vdW and 23% in r²SCAN+rVV10. For the face's state against the deepest, beside the enthalpy of segregation, in 15 cases (C, S, Si and H), rev-vdW-DF2 was off by a mean 0.29 eV (23% of their mean size), and by 56% in the changes between them, which missed our mark. The first figure is 25% in RPBE, 25% in BEEF-vdW and 30% in r²SCAN+rVV10. Those on a lattice site were off by 0.70 eV (50%) and 0.75 eV (79%), against measurements that we had marked beforehand as weak.", "In random samples, the differences between a case's states and tops moved by a mean 0.01 eV (1% of their mean size) and at most 0.10 eV, in 174 cases, with two more k-points each way in rev-vdW-DF2. Lone atoms' formation energies then moved by a mean 0.01 eV (1% of their mean size) and at most 0.14 eV, in 171 cases. The Bader charges' grid wasn't tested.", "Our DFT code, a second code with its own datasets, differed on the energies between states and tops by a mean 0.02 eV (1% of their mean size) and at most 0.14 eV, in 122 cases, and in r²SCAN+rVV10 by a mean 0.02 eV (1% of their mean size) and at most 0.15 eV, in 122 cases. It didn't repeat the formation energies.", "On lattice sites, a larger slab moved those differences in rev-vdW-DF2 by a mean 0.11 eV (13% of their mean size) and at most 0.53 eV, in 18 cases, and the formation energies by a mean 0.09 eV (5% of their mean size) and at most 0.59 eV, in 20 cases.", "Between the atoms, a larger slab moved those differences in rev-vdW-DF2 by a mean 0.08 eV (4% of their mean size) and at most 0.37 eV, in 9 cases, and the formation energies by a mean 0.05 eV (4% of their mean size) and at most 0.20 eV, in 9 cases.", "With three times the starts, on the same potential, 1 of 119 states and 1 of 15 tops were new or over 0.05 eV lower."], "sites": [{"site_under_the_outermost_atoms_Å": 0.0, "the_guest_lies": "in the site", "formation_energy_eV": {"rev-vdW-DF2": -0.04, "RPBE": 0.05, "BEEF-vdW": 0.03, "r²SCAN+rVV10": -0.08, "range": "0.13 eV, of values near zero", "signs": "differ"}, "energy_over_that_at_4.5_Å_eV": {"rev-vdW-DF2": -0.28, "RPBE": -0.29, "BEEF-vdW": -0.44, "r²SCAN+rVV10": -0.41, "range": "0.16 eV, 45% of their mean size", "signs": "agree"}, "in_rev-vdW-DF2": {"move_off_the_site_Å": 0.53, "height_over_the_clean_face's_outermost_atoms_Å": 0.51, "nearest_neighbours_Å": {"Ir": [2.6, 2.63, 2.65, 2.66], "Si": [2.87]}, "bader_charge_e": 1.42, "largest_move_of_a_film_atom_Å": 0.25, "it_and_its_neighbours_Å": "Hf 0.00 0.00 0.51; Ir -2.27 0.48 -0.67; Ir 1.01 -1.94 -0.96; Ir 2.26 0.57 -0.75; Ir -0.12 2.28 -0.85; Si -1.30 -1.55 -1.52"}}, {"site_under_the_outermost_atoms_Å": 1.5, "the_guest_lies": "in the site", "formation_energy_eV": {"rev-vdW-DF2": 0.42, "RPBE": 0.5, "BEEF-vdW": 0.56, "r²SCAN+rVV10": 0.52, "range": "0.14 eV, 28% of their mean size", "signs": "agree"}, "energy_over_that_at_4.5_Å_eV": {"rev-vdW-DF2": 0.17, "RPBE": 0.16, "BEEF-vdW": 0.09, "r²SCAN+rVV10": 0.19, "range": "0.10 eV, 66% of their mean size", "signs": "agree"}, "in_rev-vdW-DF2": {"move_off_the_site_Å": 0.6, "height_over_the_clean_face's_outermost_atoms_Å": -1.67, "nearest_neighbours_Å": {"Ir": [2.57, 2.59, 2.62, 2.67, 2.67, 2.7], "Si": [2.8, 3.08]}, "bader_charge_e": 1.62, "largest_move_of_a_film_atom_Å": 0.68, "it_and_its_neighbours_Å": "Hf 0.00 0.00 -1.67; Ir 0.77 -2.01 -0.27; Ir -0.83 -0.79 -4.00; Ir 2.09 0.60 -0.20; Ir -2.35 0.63 -0.57; Ir 0.52 1.78 -3.60; Ir -0.26 2.51 -0.72; Si -1.49 -1.46 0.19; Si -2.90 -0.35 -2.64"}}, {"site_under_the_outermost_atoms_Å": 2.7, "the_guest_lies": "in the site", "formation_energy_eV": {"rev-vdW-DF2": -0.24, "RPBE": -0.19, "BEEF-vdW": -0.14, "r²SCAN+rVV10": -0.24, "range": "0.10 eV, 49% of their mean size", "signs": "agree"}, "energy_over_that_at_4.5_Å_eV": {"rev-vdW-DF2": -0.49, "RPBE": -0.52, "BEEF-vdW": -0.61, "r²SCAN+rVV10": -0.57, "range": "0.12 eV, 22% of their mean size", "signs": "agree"}, "in_rev-vdW-DF2": {"move_off_the_site_Å": 0.35, "height_over_the_clean_face's_outermost_atoms_Å": -2.33, "nearest_neighbours_Å": {"Ir": [2.52, 2.61, 2.64, 2.7, 2.7, 2.71], "Si": [2.97, 3.01, 3.07]}, "bader_charge_e": 1.68, "largest_move_of_a_film_atom_Å": 0.58, "it_and_its_neighbours_Å": "Hf 0.00 0.00 -2.33; Ir 0.70 0.91 -0.08; Ir -0.87 2.09 -3.62; Ir -0.66 -1.69 -0.41; Ir 2.34 -0.53 -3.55; Ir 0.28 -2.46 -3.40; Ir -2.19 -0.50 -3.85; Si 1.39 1.50 -4.48; Si 2.82 0.45 -1.38; Si -1.68 0.37 0.22"}}, {"site_under_the_outermost_atoms_Å": 4.5, "the_guest_lies": "in the site", "formation_energy_eV": {"rev-vdW-DF2": 0.25, "RPBE": 0.33, "BEEF-vdW": 0.47, "r²SCAN+rVV10": 0.33, "range": "0.22 eV, 64% of their mean size", "signs": "agree"}, "in_rev-vdW-DF2": {"move_off_the_site_Å": 0.65, "height_over_the_clean_face's_outermost_atoms_Å": -4.53, "nearest_neighbours_Å": {"Ir": [2.53, 2.57, 2.65, 2.68, 2.69, 2.7], "Si": [2.93, 3.04]}, "bader_charge_e": 1.63, "largest_move_of_a_film_atom_Å": 0.72, "it_and_its_neighbours_Å": "Hf 0.00 0.00 -4.53; Ir -0.77 -0.78 -6.81; Ir 0.91 -2.08 -3.32; Ir -2.30 0.53 -3.34; Ir 2.22 0.50 -3.11; Ir 0.58 1.79 -6.44; Ir -0.28 2.48 -3.51; Si -1.39 -1.53 -2.45; Si -2.86 -0.33 -5.50"}}], "doubts": ["Some of these results are doubtful; see the notes after them."], "notes_on_the_results": {"doubts": ["The state at 1.5 Å has a whole plane of the film shifted sideways by 0.3 Å, so its energy may depend on the slab's size.", "The state at 2.7 Å has a whole plane of the film shifted sideways by 0.3 Å, so its energy may depend on the slab's size.", "The state at 4.5 Å has a whole plane of the film shifted sideways by 0.5 Å, so its energy may depend on the slab's size."]}, "run_times": ["rev-vdW-DF2 single points on a crystal at several volumes in VASP, 3 runs (2 to 8 atoms): 280 to 931 s each on 16 vCPUs (AMD EPYC, Intel Xeon).", "RPBE single points on a crystal at several volumes in VASP, 3 runs (2 to 8 atoms): 23 to 225 s each on 16 vCPUs (AMD EPYC).", "BEEF-vdW single points on a crystal at several volumes in VASP, 3 runs (2 to 8 atoms): 395 to 875 s each on 16 vCPUs (AMD EPYC).", "r²SCAN+rVV10 single points on a crystal at several volumes in VASP, 3 runs (2 to 8 atoms): 334 to 589 s each on 16 vCPUs (AMD EPYC, Intel Xeon).", "a search with the learned potential PET-MAD, 5 runs (64 atoms): 45 to 148 s each on 16 vCPUs (AMD EPYC, Intel Xeon).", "rev-vdW-DF2 relaxation of a slab in VASP, with the learned potential PET-MAD choosing the steps, 6 runs (64 atoms): 769 to 1,583 s each on 16 vCPUs (AMD EPYC, Intel Xeon).", "rev-vdW-DF2 single point on a slab in VASP, with Bader's charges by critic2, 5 runs (64 atoms): 381 to 867 s each on 16 vCPUs (AMD EPYC, Intel Xeon).", "RPBE, BEEF-vdW and r²SCAN+rVV10 single points on a slab in VASP, 5 runs (64 atoms): 1,713 to 3,535 s each on 16 vCPUs (AMD EPYC).", "rev-vdW-DF2 test for spin in VASP, 5 runs (64 atoms): 1,186 to 5,262 s each on 16 vCPUs (AMD EPYC, Intel Xeon)."]}